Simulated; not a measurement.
{"formula": "LiCa3OsO6", "space_group": "R-3c", "property": "surface energy and band edges", "of": {"face": "(1 1 -2 0)", "termination": "Ca2O2, with Ca at 0.26 Å beneath it as cut"}, "method": {"name": "r²SCAN on a slab, with HSE06 for the band edges that are marked so", "program": "dft", "known_error": "Magnets with a gap are untested, and on ten faces of other crystals ionisation energies were on average 0.8 eV too low in r²SCAN and 0.4 eV off in HSE06, and up to 1.7 and 1.1 too low."}, "notes": ["The slab was started in the crystal's magnetic order, and no other was tried at the face.", "The moments are sizes, for each element's outermost atoms, however deep those lie. Each is within a sphere whose radius is about 0.4 of its atom's shortest bond, so a change in that bond at the face changes the value by that alone.", "The cut breaks 27.9 Ca–O (2.31 to 2.75 Å) bonds per nm², for the two new faces together.", "The slab's atoms weren't shaken in DFT, so any distortion that orders the orbitals at the face may have been missed. In our tests with a U on six faces whose ions have a choice of orbitals, shaking lowered two surface energies, by 12 and 23%.", "The slab is bare and stoichiometric. A learned potential (PET-OMat) chose its cut and starting positions, from which r²SCAN relaxed it, with its middle held. A reconstruction may have been missed.", "The remaining notes are on the crystal's structure and ground state.", "With spin–orbit coupling a gap in r²SCAN is usually too narrow, so it needn't be nearer the real one than the gap without.", "The magnetic orders were compared without spin–orbit coupling, which is strong on Os, and can change which is lowest.", "r²SCAN can choose the wrong magnetic order, or give one to a crystal that really has none."], "caution": "The crystal's structure or ground state is in some doubt; see the notes after the results.", "values": {"surface_energy_J_per_m2": 1.12, "ionisation_energy_eV": 3.17, "electron_affinity_eV": 1.7, "ionisation_energy_hse06_eV": 3.97, "electron_affinity_hse06_eV": 1.26, "gap_at_face_eV": 1.47, "tensile_surface_stress_averaged_over_directions_N_per_m": 0.6, "outer_atoms_move_out_from_slab_middle_A": {"O": -0.05, "Ca": -0.25}, "moment_within_spheres_of_topmost_atoms_μB": {"Os": 1.25}, "their_moment_within_spheres_in_the_crystal_μB": {"Os": 1.31}}, "structure": {"cell": {"a": 9.254, "c": 10.748}, "sites": [["Li", "6a", 0, 0, 0.25], ["Ca", "18e", 0.3542, 0, 0.25], ["Os", "6b", 0, 0, 0], ["O", "36f", 0.0288, 0.1847, 0.3937]], "relaxed_in": "r²SCAN", "starting_structure": "a measured one from the Crystallography Open Database", "slab": {"atoms": 110, "thickness_A": 23.1, "surface_cell": {"a": 6.43, "b": 8.94, "gamma": 92.9}}}, "ground_state": {"method": "r²SCAN", "program": "dft", "energy_above_hull_meV_per_atom": 0, "magnetic_order": "antiferromagnetic"}, "notes_on_the_results": {"notes": ["The values leave out spin–orbit coupling, which takes the crystal's gap from 1.47 to 1.19 eV, and can move both band edges.", "The remaining notes are on the crystal's structure and ground state.", "Without a U, the gap in r²SCAN of a compound with moments on an open d shell can be several times too narrow."]}, "run_times": {"this_property": ["The learned potential PET-OMat, first guess at the structure, which DFT may not use (22 atoms): 9 s on 4 vCPUs (AMD EPYC).", "The learned potential PET-OMat, screening and relaxations of candidate slabs, 4 runs: from 68 s (at most 96 atoms, 1 face) to 7.1 min (at most 96 atoms, 9 faces) on 16 vCPUs, summing to 15 min.", "r²SCAN relaxation in a fixed cell, 6 runs (spin-polarised, cell with vacuum): from 45 s (110 atoms, 6 k-points, 4 steps) to 4.0 min (132 atoms, 4 k-points, 10 steps) on 16 vCPUs (AMD EPYC), summing to 10 min.", "r²SCAN single point, 16 runs (spin-polarised): from 7 s (22 atoms, 4×4×4 k-mesh) to 8.1 min (66 atoms, 81 k-points, cell with vacuum) on 16 vCPUs (AMD EPYC), summing to 27 min.", "r²SCAN single point with band energies, 3 runs (spin-polarised, cell with vacuum): from 3.0 min (110 atoms, 12 k-points, bands at 17 k-points) to 7.4 min (132 atoms, 9 k-points, bands at 17 k-points) on 16 vCPUs (AMD EPYC), summing to 14 min.", "r²SCAN single point with band energies (22 atoms, 32 k-points, bands at 1 k-point, spin-polarised): 14 s on 4 vCPUs (AMD EPYC).", "HSE06 single point (22 atoms, 32 k-points, spin-polarised): 20 s on 16 vCPUs (AMD EPYC).", "HSE06 single point, 3 runs (4 k-points, spin-polarised, cell with vacuum): from 1.9 min (66 atoms) to 5.0 min (88 atoms) on 16 vCPUs (AMD EPYC), summing to 9.5 min.", "Together these used 20 vCPU-hours.", "These runs were for 4 cuts of its faces together."]}}